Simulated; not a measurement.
{"formula": "NaBaYBr6", "space_group": "P-31c", "property": "effective masses", "method": {"name": "r²SCAN+rVV10 without spin–orbit coupling or phonons, as the bare bands' conductivity masses, averaged over each edge's carriers at 300 K", "program": "The DFT code and BoltzTraP2 26.3.1"}, "notes": ["A carrier's mass is the harmonic mean over directions.", "The distance to the next band is the least at one k-point, among the states within 0.1 eV of the edge.", "Coordinates of k are in the reciprocal axes of the conventional cell.", "The remaining notes are on the crystal's structure and ground state.", "The gap of a halide in r²SCAN+rVV10 is typically 25 to 35% too narrow, by our tests."], "caution": "Some of these results are doubtful; see the notes after them.", "values": {"electron_mass_mₑ": 3.6, "electron_masses_by_direction_mₑ": {"in the ab plane": 3.2, "along c": 5.0}, "electron_density_of_states_mass_mₑ": 6.1, "effective_density_of_conduction_states_at_300_K_per_cm3": 3.7e+20, "conduction_bottom_at": "M", "distance_to_the_next_conduction_band_eV": 0.0, "hole_mass_mₑ": 4.4, "hole_masses_by_direction_mₑ": {"in the ab plane": 14, "along c": 1.8}, "hole_density_of_states_mass_mₑ": 9.8, "effective_density_of_valence_states_at_300_K_per_cm3": 7.6e+20, "valence_top_at": "near k = (0.17, 0.11, 0)", "distance_to_the_next_valence_band_eV": 0.0}, "structure": {"cell": {"a": 7.355, "c": 13.586}, "sites": [["Na", "2c", "1/3", "2/3", 0.25], ["Ba", "2b", 0, 0, 0], ["Y", "2d", "2/3", "1/3", 0.25], ["Br", "12i", 0.0121, 0.369, 0.6311]], "relaxed_in": "r²SCAN+rVV10", "starting_structure": "a calculated one from the Alexandria database"}, "ground_state": {"method": "r²SCAN+rVV10", "program": "dft", "energy_above_hull_meV_per_atom": 39, "magnetic_order": "none"}, "notes_on_the_results": {"notes": ["With spin–orbit coupling the valence top is at Γ, so the holes' masses may differ from these."], "on_the_method": {"known_error": "We have no test on bands as narrow as its electrons' and holes', whose masses depend strongly on the functional, and whose real carriers often hop as small polarons."}}, "run_times": {"this_property": ["r²SCAN+rVV10 single point with band energies, 6 runs (18 atoms, 18 k-points): from 9 s (bands at 12 k-points) to 68 s (bands at 320 k-points) on 16 vCPUs, summing to 3.2 min.", "r²SCAN+rVV10 single point with band energies (18 atoms, 18 k-points, bands at 1 k-point): 15 s on 4 vCPUs (Intel Xeon).", "BoltzTraP2, band interpolation and Boltzmann transport (18 atoms, 18 bands, 370 irreducible k-points): 12 s on 4 vCPUs (AMD EPYC).", "Together these used 54 vCPU-minutes."]}}